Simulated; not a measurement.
{"film": "amorphous sp²-bonded BN", "guest": "Tl", "method": "Plane-wave PAW DFT in our DFT code, at Γ, in fixed periodic cells with one added atom of the guest. Many starts were proposed by a learned potential, and r²SCAN found every structure here, with a cutoff of 330 eV, coarse grids and a held total spin. Energies are single points at those structures, with a free spin and the program's search for lower electronic states, in r²SCAN, r²SCAN+rVV10 and PBEsol at 570 eV, and in HSE06 and DD-PBE0 at 510 eV. (The cutoffs are smooth, and the program's warnings quote their upper ends, 10% higher.) Another method may prefer another site, spin or path than r²SCAN's. DD-PBE0 is PBE0 with 1/ε∞ of exact exchange, here 0.27. A full shell with a wide gap was tested for a magnetic state only in r²SCAN. There is no spin–orbit coupling, and no thermal or zero-point term. A cell's highest filled and lowest empty Kohn–Sham levels are given where they lie at the guest, shifted for its images, which can put them outside the gap.", "cells": "The film is modelled by 5 periodic cells, with no surface, which were chosen from 12 for a low energy and a wide gap. Each was built from chosen groups, with no dangling bond, by Wooten, Winer and Weaire's bond switching on our own rough springs, at a chosen 2.1 g/cm³, so its chemistry is assumed, and a deposited film has more defects. The learned potential PET-MAD-S 1.6 then relaxed each, with or without a brief anneal, and kept whichever of 20 or more local disturbances lowered it, and r²SCAN+rVV10 relaxed it to zero stress. This record uses 3 of them.", "check_against_measurements": "We found no measured energy of solution or charge level to check these against. Ten ions' bonds in silica, two silicate glasses and As₂Se₃ were a mean of 3.7% from those in X-ray absorption, and mostly too long, which missed our mark of 3%. The measured ions have compensating charges nearby, which these lack, and six are in a glass of another composition.", "known_errors": "Cells scatter by a median 0.14 eV, and in 10 trials another seed's first search moved the stablest energy by a mean of 0.15 eV (each about 6% of a typical one), and at worst by 0.65 eV. In cells four times as large, 9 energies at charge +1 moved by a mean of 0.02 eV (about 1%), 16 at +2 by 0.10 eV (2%), and 10 at higher charges by 0.25 eV (5%), and at worst by 0.53 eV. About a tenth of charged sites have a potential that is centred away from the guest, and can be further off. VASP's r²SCAN, at the same structures, differed from 21 energies of solution by a mean of 0.04 eV (1.5%). A search twice as hard found a site over 0.1 eV lower for 16 of 81 charges, and ended that much higher for 3. Real films have rarer and deeper sites, and other defects, than a few small cells do, and their density may differ.", "film_alone": {"atoms_in_a_cell": {"B": 66, "N": 66}, "density_g_per_cm3": 2.14, "r²SCAN_permittivity_at_Γ_as_a_median_of_three_cells": {"static": 5.74, "optical": 3.69}, "gap_at_Γ_eV": {"r²SCAN": 2.53, "r²SCAN+rVV10": 2.5, "PBEsol": 1.99, "HSE06": 3.39, "DD-PBE0": 4.33}, "flaws_summed_over_these_cells": {"B with 4 bonds": 2}}, "definitions": "An energy of solution is that of moving one atom from its own crystal (hcp Tl, relaxed in each semilocal method on a dense mesh), or from the vacuum, to the lowest site found in a cell. Any electrons go to or from the middle of that method's gap. A real contact sets another Fermi level, and each eV higher adds the charge × 1 eV, so a negative energy needn't mean that the metal dissolves. A charge is the whole cell's, and needn't be the guest's oxidation state. Its images are corrected by Kumagai and Oba's scheme. Charges from 0 to +3 were tried. A learned potential relaxed over 100 starts in a cell, in its voids and its bonds, and at each charge r²SCAN relaxed the lowest few and some others. The guest replaces no atom, so a slow reaction with the film could end lower. A charge has values only if r²SCAN leaves no loose electron, hole or spin in the film in at least half of the cells, though the film's own bonds may take up or give a pair of electrons. A level under 0 or over the gap lies in a band. Two of the film's atoms count as bonded up to 0.33 Å over their covalent radii's sum, unless both are Si, Ge, B or P and they share two or more N, O or C neighbours. A bond is listed as broken or made only if their distance also changes by over 0.5 Å, and a metal's contacts with metals, Si or Ge aren't listed.", "stablest_charge_at_mid-gap": {"r²SCAN": "+1", "r²SCAN+rVV10": "+1", "PBEsol": "+1", "HSE06": "+1", "DD-PBE0": "+1"}, "its_mean_energy_of_solution_eV": {"from_its_crystal": {"r²SCAN": -0.08, "r²SCAN+rVV10": -0.28, "PBEsol": 0.03}, "from_the_free_atom": {"r²SCAN": -2.16, "r²SCAN+rVV10": -2.64, "PBEsol": -2.36, "HSE06": -2.02, "DD-PBE0": -2.05}}, "references'_moments_μB": {"the_free_atom": 1.0}, "methods_agree_on": {"the_sign_from_its_crystal": false, "the_sign_from_the_free_atom": true}, "by_charge": {"+1": {"mean_from_its_crystal_eV": {"r²SCAN": -0.08, "r²SCAN+rVV10": -0.28, "PBEsol": 0.03}, "mean_from_the_free_atom_eV": {"r²SCAN": -2.16, "r²SCAN+rVV10": -2.64, "PBEsol": -2.36, "HSE06": -2.02, "DD-PBE0": -2.05}, "r²SCAN_lowest_sites": {"cell 1": {"from_its_crystal_eV": 0.1, "charge_correction_in_that_eV": 0.33, "film's_bonds_changed": {"broken": {"B–N": 2}, "made": {"B–N": 3}}, "neighbours_Å": "N 2.70", "guest's_Bader_charge_e": 0.73, "cell's_moment_μB": 0, "atoms_within_3.6_Å_of_the_guest_xyz": "N 0.68 2.61 -0.08; N 1.84 0.52 -2.17; N -0.83 2.30 1.80; N -0.34 1.99 -2.36; B 2.86 0.51 -1.13; B -0.05 3.01 -1.32; B -2.37 -0.09 2.31; N -2.86 0.96 1.46; B -2.18 2.20 1.36; N 1.80 -2.03 -2.04; B 1.02 1.52 -2.89; B 2.15 2.68 -0.01; B 0.11 3.24 1.21; N 3.08 1.59 -0.22; N -1.30 0.27 3.21; B -3.42 0.70 0.17; B 2.82 -1.89 -0.98; N -3.46 -0.71 -0.10; N -2.27 -2.18 -1.68; B 1.97 -0.80 -2.90"}, "cell 2": {"from_its_crystal_eV": -0.28, "charge_correction_in_that_eV": 0.14, "film's_bonds_changed": {"broken": {"B–N": 2}, "made": {"B–N": 2}}, "neighbours_Å": "N 2.42, B 2.84", "guest's_Bader_charge_e": 0.69, "cell's_moment_μB": 0, "atoms_within_3.6_Å_of_the_guest_xyz": "N -0.66 -2.19 0.80; B -1.64 1.35 1.88; N 0.69 -0.69 -2.72; N -0.72 0.70 2.76; N 1.55 -2.58 -0.06; B 0.50 -2.94 0.90; B 0.01 0.54 -3.08; N -1.41 0.63 -2.82; B -0.17 -1.87 -2.64; N -2.82 0.51 1.59; B 2.14 -0.65 -2.41; B 1.82 2.09 1.83; N -1.40 2.69 1.49; B 1.62 -2.67 -1.45; N 1.06 3.11 1.12; B 3.40 0.35 0.63; B -2.70 -0.90 2.01; N 3.13 -0.97 1.22; B -2.23 -0.54 -2.64; B 0.52 0.69 3.45; N 2.99 1.57 1.15; B -1.81 -2.86 1.17; B 2.76 -2.20 0.63"}, "cell 3": {"charge_correction_in_that_eV": 0.31, "film's_bonds_changed": "none", "neighbours_Å": "none (the nearest is N at 2.80)", "guest's_Bader_charge_e": 0.75, "cell's_moment_μB": 0, "atoms_within_3.6_Å_of_the_guest_xyz": "N -0.77 -2.62 0.63; N 1.36 -2.05 -1.36; B 1.64 2.41 -0.92; N -3.07 -0.31 0.41; N 1.82 2.47 0.59; N 2.24 1.39 -1.72; B -1.88 -2.12 1.45; N -1.85 -0.96 2.41; N -1.49 2.27 -1.69; B -2.70 0.07 1.79; B 0.43 -3.03 1.39; N 1.80 -2.65 1.11; B 2.55 -1.38 -1.84; B 3.25 0.75 -0.87; B 2.02 -2.87 -0.31; B -1.26 -3.28 -0.63; N 3.41 -0.67 -0.88"}}}}, "charges_with_no_value": {"0": "In r²SCAN an electron lies in the film, away from the guest, in most or all of the cells.", "+2": "In r²SCAN a hole lies in the film, or in a new bond between its anions, in most or all of the cells.", "+3": "In r²SCAN a hole lies in the film, or in a new bond between its anions, in most or all of the cells."}, "doubts": ["Some of these results are doubtful; see the notes after them."], "notes_on_the_results": {"doubts": ["At charge +1 in cell 1, the film ends 0.60 eV lower in r²SCAN once the guest is taken out again, and that gain isn't counted.", "At charge +1 in cell 2, the film ends 2.57 eV lower in r²SCAN once the guest is taken out again, and that gain isn't counted.", "At charge +1 in cell 3, a site that was lower only by the film's own settling was passed over."]}, "run_times": ["the guest's starting places, by geometry alone, 3 runs: 17 to 22 s each on 4 vCPUs (AMD EPYC 9755).", "relaxations with a learned potential, and not DFT, 24 runs (133 atoms): 6 to 31 s each on one shared H100.", "relaxations at each charge, in r²SCAN at the searches' cutoff, in our DFT code, 3 runs (133 atoms): 46 to 80 s each on one H100.", "single points in r²SCAN, then r²SCAN+rVV10, then PBEsol, with the search for lower states, in our DFT code, 6 runs (132 to 133 atoms): 33 to 74 s each on 8 vCPUs (AMD EPYC, AMD EPYC 9755).", "single points in HSE06, then DD-PBE0, with the search for lower states, in our DFT code, 3 runs (132 atoms): 12 to 15 s each on one H200.", "relaxations at each charge, in r²SCAN at the searches' cutoff, in our DFT code, 3 runs: 1 to 4 s each on 4 vCPUs (AMD EPYC 9755).", "relaxations of the film with the guest taken out, in r²SCAN at the searches' cutoff, in our DFT code, 5 runs (132 atoms): 65 to 136 s each on 4 vCPUs (AMD EPYC 9755).", "single points in r²SCAN, with the search for lower states, in our DFT code, 4 runs (132 atoms): 44 to 51 s each on 8 vCPUs (AMD EPYC 9755).", "single points in HSE06, then DD-PBE0, with the search for lower states, in our DFT code, 3 runs (133 atoms): 14 to 18 s each on one H100.", "the free atom in r²SCAN, in our DFT code (1 atoms): 1,729 s on 8 vCPUs (Intel Xeon).", "the free atom in r²SCAN+rVV10, in our DFT code (1 atoms): 663 s on 8 vCPUs (AMD EPYC).", "the free atom in PBEsol, in our DFT code (1 atoms): 1,357 s on 8 vCPUs (Intel Xeon).", "the free atom in HSE06, in our DFT code (1 atoms): 475 s on 8 vCPUs (Intel Xeon).", "the free atom in DD-PBE0, in our DFT code (1 atoms): 391 s on 8 vCPUs (AMD EPYC 9755).", "the guest's own crystal, relaxed in r²SCAN, in our DFT code (2 atoms): 27 s on 8 vCPUs (AMD EPYC).", "the guest's own crystal, relaxed in r²SCAN+rVV10, in our DFT code (2 atoms): 35 s on 8 vCPUs (Intel Xeon).", "the guest's own crystal, relaxed in PBEsol, in our DFT code (2 atoms): 21 s on 8 vCPUs (Intel Xeon)."]}